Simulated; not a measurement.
{"formula": "La2PdPt4Ge3", "space_group": "P-4m2", "property": "relaxed structure and formation energy", "method": {"name": "r²SCAN", "program": "our DFT code", "known_error": "On alloys and other crystals with few anions or none in our tests, it missed measured formation enthalpies by 0.05 eV per atom and volumes by 1.5% on average. Its competing phases and elements may have used any of our builds. Put on one zero, their energies agreed within 0.13 meV per atom in nine of ten, but about one magnetic run in fifty ended in another state."}, "notes": ["A learned potential took the relaxation's first steps, and DFT finished it. No distortion of lower symmetry was looked for, except any that an order of spins or orbitals brings, so the crystal may be unstable against one.", "The values with spin–orbit coupling rest on a further run, with no atom moved. All the others leave it out. In our tests on six compounds, our DFT code and VASP differed by 0.01 eV per atom on average in the coupling's effect on the formation energy.", "The hull is built from a list of measured and predicted phases of these elements, in the same method. Most of those were relaxed by a learned potential and then loosely by DFT, which in a few left the potential's cell as it was.", "In our tests the cohesive energies of 22 transition metals missed by 0.4 eV per atom on average, and a compound carries its elements' errors in proportion.", "The states at the Fermi level are averaged over about 0.1 eV.", "A label such as Pt1 counts that element's sites, in the structure's order.", "The formation energy is relative to double hcp La, fcc Pd (ferromagnetic in r²SCAN, unlike the real metal; the moments lower that metal by about 10 meV per Pd atom), fcc Pt and diamond Ge.", "Our list of phases has no other structure of this formula, so none was compared."], "values": {"formation_energy_eV_per_atom": -0.953, "energy_above_hull_meV_per_atom": 53, "cohesive_energy_eV_per_atom": 5.59, "band_gap_eV": 0.0, "states_at_fermi_level_per_eV_per_atom": 0.57, "unenhanced_sommerfeld_coefficient_mJ_per_K2_per_mol_of_atoms": 1.34, "density_g_per_cm3": 11.72, "volume_Å3_per_atom": 19.58, "magnetic_order": "none", "formation_energy_with_spin_orbit_eV_per_atom": -0.933, "band_gap_with_spin_orbit_eV": 0.0, "states_at_fermi_level_with_spin_orbit_per_eV_per_atom": 0.59, "dimensions_of_bonding": 3, "is_polar": false, "nearest_neighbours_Å": {"Pt–Ge": 2.42, "Pd–Pt": 2.64, "La–Pt": 3.22}, "neighbours": {"La": "8 Pt (4 at 3.22 and 4 at 3.48 Å), 2 Pd at 3.32 Å and 6 Ge (2 at 3.32 and 4 at 3.36 Å)", "Pd": "4 Pt at 2.64 Å, 4 Ge at 3.05 Å and 4 La at 3.32 Å [distorted cuboctahedron]", "Pt1 and Pt2": "4 Ge at 2.53 Å, 4 Pt at 3.05 Å and 4 La at 3.48 Å", "Pt3": "3 Ge (1 at 2.42 and 2 at 2.64 Å), 2 Pd at 2.64 Å and 4 La at 3.22 Å", "Ge1": "4 Pt at 2.64 Å, 4 Pd at 3.05 Å and 4 La at 3.32 Å [distorted cuboctahedron]", "Ge2": "5 Pt (1 at 2.42 and 4 at 2.53 Å) and 4 La at 3.36 Å"}, "lowest_mixture_of_other_formulas": [{"formula": "LaPt2Ge2", "space_group": "P2_1/c", "share_of_atoms": 0.5, "formation_energy_eV_per_atom": -1.045, "structure_is_from": "the Materials Project"}, {"formula": "LaPt3Ge", "space_group": "P4mm", "share_of_atoms": 0.25, "formation_energy_eV_per_atom": -1.016, "structure_is_by_analogy": true}, {"formula": "LaPd2PtGe", "space_group": "I4mm", "share_of_atoms": 0.25, "formation_energy_eV_per_atom": -0.919, "structure_is_by_analogy": true}], "energy_above_that_mixture_meV_per_atom": 53}, "structure": {"cell": {"a": 4.319, "c": 10.498}, "sites": [["La", "2g", 0, 0.5, 0.2405], ["Pd", "1a", 0, 0, 0], ["Pt", "1c", 0.5, 0.5, 0.5], ["Pt", "1d", 0, 0, 0.5], ["Pt", "2g", 0, 0.5, 0.8559], ["Ge", "1b", 0.5, 0.5, 0], ["Ge", "2g", 0, 0.5, 0.6252]], "relaxed_in": "r²SCAN", "before_relaxation": {"source": "a calculated one from the Alexandria database", "space_group": "P-4m2", "cell": {"a": 4.331, "c": 10.636}, "sites": [["La", "2g", 0, 0.5, 0.2408], ["Pd", "1a", 0, 0, 0], ["Pt", "1c", 0.5, 0.5, 0.5], ["Pt", "1d", 0, 0, 0.5], ["Pt", "2g", 0, 0.5, 0.8538], ["Ge", "1b", 0.5, 0.5, 0], ["Ge", "2g", 0, 0.5, 0.6247]]}}, "notes_on_the_results": {"notes": ["No lower state came from starting with parallel or opposed spins."]}, "run_times": {"relaxation_and_ground_state": ["The learned potential PET-MAD, first guess at the structure, which DFT may not use (10 atoms): 14 s on 4 vCPUs (AMD EPYC).", "Our DFT code, r²SCAN single point, 9 runs (10 atoms): from 13 s (196 k-points, light settings) to 29 s (432 k-points) on 4 vCPUs (AMD EPYC), summing to 3.2 min.", "Our DFT code, r²SCAN single point, 3 runs (20 atoms, spin-polarised, light settings): from 15 s (98 k-points) to 45 s (128 k-points) on 16 vCPUs (AMD EPYC), summing to 88 s.", "Our DFT code, r²SCAN relaxation (10 atoms, 196 k-points, 5 steps): 39 s on 4 vCPUs (AMD EPYC).", "Our DFT code, r²SCAN single point with band energies (10 atoms, 256 k-points, bands at 115 k-points): 17 s on 16 vCPUs (AMD EPYC).", "Our DFT code, r²SCAN single point with density of states (10 atoms, 147 k-points, 1,176-point k-mesh for the density of states): 9 s on 16 vCPUs (AMD EPYC).", "Our DFT code, r²SCAN+SOC single point with density of states (10 atoms, 147 k-points, 1,176-point k-mesh for the density of states): 47 s on 16 vCPUs (AMD EPYC).", "Together these used 59 vCPU-minutes."]}}